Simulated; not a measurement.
{"material": "amorphous Hf₀.₇Si₀.₃O₂ on InGaSb₂", "family": "amorphous insulators on silicon, germanium and other cubic channels", "design": {"channel": "InGaSb2", "host": "Hf", "guest": "Si", "share": 0.3, "nitrogen": 0}, "what": "one cell of amorphous Hf₀.₇Si₀.₃O₂", "formula": "Hf24O68Si10", "method": "Quenched from the melt with the learned potential PET-MAD, which also gave the vibrations, and relaxed with its cell in r²SCAN (our DFT code). The gap with vibrations is from one snapshot, so its difference from the gap at rest is noisy. A gap is at Γ. It passes over one filled level for every 20 anions, and up to as many empty ones that are spread over fewer than ten atoms. The optical permittivity is from r²SCAN in VASP.", "check_against_measurements": {"summary": "This method failed its check, against internal photoemission from one group on 12 channels and photoemission from seven groups on silicon. Between channels, a change in the insulator's conduction edge over the channel's valence edge was 0.68 eV off (root mean square), where 0.5 was allowed and predicting no change gives 0.70. A change of insulator was 0.69 eV off for electrons, against 0.64, and 0.87 for holes, against 0.92. Without silica, both were about twice as far off as predicting no change. Against internal photoemission, the conduction edges of insulators other than silica lay 0.5 eV too low on silicon, on average, and 0.5 eV too high on germanium. Barriers for holes were 0.7 eV too high on average, and Al₂O₃'s and HfO₂'s on silicon 0.9 to 2.3 eV too high. Nine of the alloy channels weren't compared, SiGe among them. The channel's gap, which the barrier for electrons subtracts, is unchecked, as are the density, the permittivity and the bonds.", "properties": {}}, "caveats": ["By our own rule, a cell is partly crystallised if its cations' strongest Bragg peak is over half a perfect crystal's. Glassy ones have 0.15 to 0.4 of it, and some lie between.", "The hybrid's gaps of these glasses can miss those of real films by about 2 eV either way. Silica's is 9.9 eV against a measured 8.9 (Afanas'ev and Stesmans, 2000)."], "quench_ps": 13.8, "partly_crystallised": false, "density_g_cm3": 6.567, "optical_permittivity_zz": 3.287, "gap_ev": {"r2scan": 4.978, "hse06": 6.066, "dielectric_dependent_pbe0": 7.304, "dielectric_dependent_pbe0_with_vibrations": 6.899}, "cations": {"Hf": {"anions_around": 6.083, "median_bond_angstrom": 2.089}, "Si": {"anions_around": 4.0, "median_bond_angstrom": 1.633}}, "largest_force_left_ev_angstrom": 0.036, "structure_from_learned_potential": {"lattice_angstrom": [[11.284, 0.0, 0.0], [0.0, 11.284, 0.0], [0.0, 0.0, 11.284]], "sites_fractional": [["O", 0.2673, 0.703, 0.9001], ["O", 0.9058, 0.1788, 0.8479], ["O", 0.6865, 0.1507, 0.0351], ["O", 0.709, 0.602, 0.6937], ["Si", 0.6555, 0.0326, 0.955], ["O", 0.3164, 0.032, 0.7086], ["O", 0.7265, 0.6805, 0.1835], ["O", 0.5715, 0.0979, 0.858], ["O", 0.8713, 0.5067, 0.8371], ["Si", 0.8635, 0.8736, 0.9081], ["Hf", 0.659, 0.4971, 0.8361], ["Hf", 0.2486, 0.1235, 0.0742], ["O", 0.32, 0.3156, 0.6449], ["O", 0.5044, 0.5784, 0.837], ["Hf", 0.886, 0.6369, 0.705], ["O", 0.9159, 0.9578, 0.3059], ["O", 0.1436, 0.9446, 0.3426], ["Hf", 0.379, 0.3698, 0.1805], ["Si", 0.0142, 0.0904, 0.8834], ["O", 0.9716, 0.9638, 0.9356], ["O", 0.7894, 0.3629, 0.2032], ["O", 0.8777, 0.6707, 0.5284], ["O", 0.3533, 0.5517, 0.1731], ["O", 0.4612, 0.7294, 0.0507], ["Hf", 0.1925, 0.1735, 0.6713], ["O", 0.8342, 0.8048, 0.0281], ["Hf", 0.0209, 0.5391, 0.4903], ["Hf", 0.0362, 0.0682, 0.4474], ["O", 0.2419, 0.7436, 0.2478], ["O", 0.7125, 0.0829, 0.2765], ["O", 0.9168, 0.449, 0.6055], ["O", 0.5902, 0.9573, 0.0594], ["O", 0.2598, 0.7822, 0.6873], ["O", 0.4245, 0.9039, 0.8643], ["Si", 0.1846, 0.8087, 0.3644], ["Hf", 0.6653, 0.5107, 0.5431], ["O", 0.4732, 0.1194, 0.368], ["Hf", 0.6483, 0.2493, 0.5701], ["Hf", 0.4901, 0.0042, 0.7153], ["Si", 0.8005, 0.4202, 0.334], ["Si", 0.3622, 0.341, 0.7813], ["O", 0.355, 0.3633, 0.3489], ["Hf", 0.4224, 0.8936, 0.0489], ["O", 0.7947, 0.1724, 0.6147], ["O", 0.4591, 0.4217, 0.0203], ["Si", 0.7868, 0.6723, 0.0574], ["Hf", 0.6396, 0.7015, 0.3326], ["Hf", 0.9028, 0.8245, 0.4291], ["Hf", 0.2155, 0.615, 0.7543], ["O", 0.2904, 0.4562, 0.8406], ["O", 0.7148, 0.5388, 0.3653], ["O", 0.9714, 0.372, 0.0018], ["O", 0.2879, 0.2351, 0.8487], ["O", 0.7023, 0.6174, 0.9582], ["O", 0.0963, 0.1656, 0.9785], ["O", 0.0633, 0.6218, 0.6684], ["O", 0.2157, 0.107, 0.5], ["O", 0.2426, 0.3142, 0.0782], ["O", 0.533, 0.2745, 0.1723], ["O", 0.6984, 0.357, 0.953], ["O", 0.8927, 0.7832, 0.8015], ["O", 0.0863, 0.3044, 0.7626], ["Hf", 0.3414, 0.442, 0.5013], ["Hf", 0.1462, 0.346, 0.923], ["O", 0.3451, 0.5776, 0.636], ["Si", 0.856, 0.0844, 0.2669], ["O", 0.7484, 0.9569, 0.8792], ["O", 0.5262, 0.406, 0.5411], ["O", 0.093, 0.5264, 0.9072], ["O", 0.53, 0.1317, 0.6094], ["O", 0.0732, 0.7273, 0.4106], ["O", 0.7066, 0.3743, 0.6873], ["O", 0.2407, 0.1361, 0.2442], ["O", 0.7373, 0.3445, 0.4408], ["O", 0.9238, 0.1708, 0.3617], ["O", 0.0286, 0.185, 0.5898], ["O", 0.5002, 0.8594, 0.6215], ["O", 0.304, 0.8436, 0.4458], ["O", 0.9338, 0.4661, 0.3564], ["O", 0.3392, 0.6062, 0.4094], ["Hf", 0.4009, 0.7332, 0.5564], ["Hf", 0.5423, 0.2649, 0.9744], ["O", 0.1657, 0.4497, 0.5034], ["O", 0.4231, 0.1338, 0.0449], ["O", 0.4091, 0.9665, 0.2136], ["O", 0.4759, 0.7311, 0.2808], ["Hf", 0.3199, 0.0367, 0.3655], ["O", 0.5011, 0.335, 0.8088], ["Hf", 0.9081, 0.2832, 0.6854], ["Hf", 0.2533, 0.9023, 0.8212], ["Si", 0.355, 0.6561, 0.2739], ["Hf", 0.5502, 0.0991, 0.2136], ["O", 0.1132, 0.0448, 0.7843], ["O", 0.2484, 0.9539, 0.003], ["O", 0.9629, 0.94, 0.539], ["O", 0.731, 0.8265, 0.402], ["Hf", 0.4003, 0.5917, 0.9707], ["O", 0.895, 0.1322, 0.1363], ["O", 0.9097, 0.5917, 0.0575], ["Si", 0.9572, 0.5096, 0.9526], ["Hf", 0.8278, 0.2738, 0.0601], ["O", 0.5597, 0.6494, 0.4988]]}, "structure_after_r2scan": {"lattice_angstrom": [[11.394, 0.291, 0.138], [0.291, 11.163, -0.147], [0.138, -0.147, 11.248]], "sites_fractional": [["O", 0.2702, 0.702, 0.9022], ["O", 0.9059, 0.1886, 0.869], ["O", 0.6886, 0.1469, 0.0224], ["O", 0.7157, 0.6117, 0.6974], ["Si", 0.6568, 0.0263, 0.9475], ["O", 0.3191, 0.0403, 0.7012], ["O", 0.729, 0.6999, 0.1962], ["O", 0.5684, 0.0878, 0.8531], ["O", 0.8773, 0.5057, 0.8424], ["Si", 0.8759, 0.8751, 0.9133], ["Hf", 0.6754, 0.515, 0.8474], ["Hf", 0.249, 0.1221, 0.0881], ["O", 0.3178, 0.3128, 0.6401], ["O", 0.5112, 0.5711, 0.8471], ["Hf", 0.8924, 0.6358, 0.7027], ["O", 0.8985, 0.9285, 0.28], ["O", 0.1298, 0.9443, 0.3386], ["Hf", 0.3842, 0.359, 0.1751], ["Si", 0.018, 0.0953, 0.8916], ["O", 0.9812, 0.9645, 0.9333], ["O", 0.7938, 0.3576, 0.2062], ["O", 0.8882, 0.6763, 0.5307], ["O", 0.3656, 0.5463, 0.175], ["O", 0.4581, 0.723, 0.056], ["Hf", 0.1873, 0.1825, 0.6684], ["O", 0.8399, 0.8217, 0.0391], ["Hf", 0.0263, 0.5365, 0.4848], ["Hf", 0.0313, 0.0792, 0.4503], ["O", 0.2445, 0.7403, 0.245], ["O", 0.7065, 0.072, 0.2622], ["O", 0.9184, 0.4563, 0.607], ["O", 0.583, 0.9577, 0.0498], ["O", 0.2508, 0.783, 0.6867], ["O", 0.426, 0.8984, 0.8487], ["Si", 0.1761, 0.8071, 0.3599], ["Hf", 0.6654, 0.5109, 0.5514], ["O", 0.4621, 0.1001, 0.358], ["Hf", 0.6561, 0.2496, 0.583], ["Hf", 0.491, 0.0029, 0.7026], ["Si", 0.8059, 0.4127, 0.3391], ["Si", 0.3606, 0.3335, 0.7769], ["O", 0.3694, 0.3562, 0.3463], ["Hf", 0.4214, 0.8872, 0.0303], ["O", 0.8027, 0.1778, 0.636], ["O", 0.4501, 0.411, 0.0115], ["Si", 0.7902, 0.6919, 0.0683], ["Hf", 0.639, 0.7052, 0.3472], ["Hf", 0.8972, 0.8279, 0.425], ["Hf", 0.2145, 0.6149, 0.7576], ["O", 0.2925, 0.4555, 0.8394], ["O", 0.7216, 0.5393, 0.3735], ["O", 0.9711, 0.3759, 0.0102], ["O", 0.2824, 0.2343, 0.8435], ["O", 0.7079, 0.6424, 0.9663], ["O", 0.101, 0.1653, 0.9855], ["O", 0.0694, 0.6126, 0.6665], ["O", 0.2109, 0.1049, 0.5003], ["O", 0.2352, 0.3164, 0.0865], ["O", 0.5472, 0.2761, 0.1764], ["O", 0.6969, 0.3633, 0.9544], ["O", 0.9118, 0.7738, 0.8139], ["O", 0.0788, 0.3096, 0.7711], ["Hf", 0.3481, 0.4371, 0.4994], ["Hf", 0.1488, 0.3466, 0.9318], ["O", 0.3442, 0.5755, 0.6368], ["Si", 0.8494, 0.0639, 0.2519], ["O", 0.758, 0.9518, 0.8731], ["O", 0.5319, 0.4027, 0.5504], ["O", 0.0934, 0.5292, 0.9168], ["O", 0.5502, 0.1204, 0.5976], ["O", 0.0712, 0.7235, 0.4047], ["O", 0.7123, 0.3845, 0.6983], ["O", 0.2162, 0.1417, 0.2572], ["O", 0.7437, 0.3417, 0.4499], ["O", 0.9105, 0.1501, 0.3509], ["O", 0.0252, 0.2032, 0.5874], ["O", 0.4882, 0.8588, 0.6045], ["O", 0.2892, 0.8433, 0.4439], ["O", 0.9384, 0.4521, 0.361], ["O", 0.3417, 0.6033, 0.409], ["Hf", 0.3885, 0.7314, 0.5529], ["Hf", 0.5486, 0.264, 0.9615], ["O", 0.1733, 0.4448, 0.4952], ["O", 0.4185, 0.1638, 0.0558], ["O", 0.3782, 0.9797, 0.1839], ["O", 0.4756, 0.7338, 0.2907], ["Hf", 0.308, 0.0309, 0.359], ["O", 0.4979, 0.3112, 0.7952], ["Hf", 0.9054, 0.2998, 0.6994], ["Hf", 0.2535, 0.9156, 0.8104], ["Si", 0.3613, 0.6553, 0.2748], ["Hf", 0.5468, 0.0997, 0.2051], ["O", 0.111, 0.0544, 0.78], ["O", 0.2515, 0.9613, 0.989], ["O", 0.9542, 0.951, 0.5288], ["O", 0.7244, 0.8266, 0.4251], ["Hf", 0.3948, 0.5868, 0.9743], ["O", 0.89, 0.1204, 0.1257], ["O", 0.9089, 0.6016, 0.0655], ["Si", 0.9583, 0.5131, 0.9607], ["Hf", 0.8296, 0.2686, 0.0531], ["O", 0.5542, 0.6448, 0.5052]]}, "run_times": ["r²SCAN and HSE06 on the channel's crystal in our DFT code (8 atoms): 296 s on 16 vCPUs (Intel Xeon).", "melt, quench and vibrations of the glass with PET-MAD, 6 runs (102 atoms): 1,969 to 2,621 s each on 4 vCPUs (AMD EPYC).", "r²SCAN relaxation of the glass in our DFT code, 6 runs (102 atoms): 174 to 953 s each on 16 vCPUs (AMD EPYC, Intel Xeon).", "levels of the glass in our DFT code, once with HSE06 and twice with dielectric-dependent PBE0, 6 runs (102 atoms): 341 to 704 s each on 16 vCPUs (AMD EPYC, Intel Xeon).", "melt and quench of the insulator on the channel with PET-MAD, 10 runs (271 atoms): 884 to 1,641 s each on 16 vCPUs (AMD EPYC, Intel Xeon).", "r²SCAN relaxation of the stack in our DFT code, 10 runs (271 atoms): 520 to 1,598 s each on 16 vCPUs (AMD EPYC, Intel Xeon)."]}